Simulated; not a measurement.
{"formula": "KHIF", "space_group": "Cm", "property": "spin–orbit splittings at the band edges", "method": {"name": "r²SCAN with spin–orbit coupling", "program": "dft", "known_error": "In our tests on 11 semiconductors with no atom heavier than tellurium, r²SCAN's split-off energies were typically 5% under the measured ones (in Carrier and Wei, arXiv:cond-mat/0403409), while its gaps are usually too narrow, and its spin splittings have had only one test against measurement (Sakano et al., arXiv:1205.3005)."}, "notes": ["The bands, and so the gap, were made self-consistent with spin–orbit coupling, with no atom moved.", "The remaining notes are on the crystal's structure and ground state.", "The gap of a halide in r²SCAN+rVV10 is typically 25 to 35% too narrow, by our tests.", "With spin–orbit coupling a gap in r²SCAN+rVV10 is usually too narrow, so it needn't be nearer the real one than the gap without."], "caution": "Some of these results are doubtful; see the notes after them.", "values": {"r²SCAN_gap_without_the_coupling_eV": 4.87, "r²SCAN_gap_with_the_coupling_eV": 4.58, "valence_top_at": "Γ", "conduction_bottom_at": "Γ", "valence_spin_splitting_meV": 0, "valence_spin_splitting_coefficient_α_eV_Å": 0.08, "conduction_spin_splitting_meV": 0, "conduction_spin_splitting_coefficient_α_eV_Å": 0.08}, "structure": {"cell": {"a": 7.877, "b": 4.978, "c": 4.859, "beta": 92.13}, "sites": [["K", "2a", 0, 0, 0], ["H", "2a", 0.4068, 0, 0.2579], ["I", "2a", 0.6487, 0, 0.5306], ["F", "2a", 0.3381, 0, 0.0885]], "relaxed_in": "r²SCAN+rVV10", "starting_structure": "a calculated one from the Alexandria database"}, "ground_state": {"method": "r²SCAN+rVV10", "program": "dft", "energy_above_hull_meV_per_atom": 11, "magnetic_order": "none"}, "notes_on_the_results": {"notes": ["Without the coupling, the valence edge at Γ has three levels within 412 meV. With it, the second pair of levels there lies 241 meV lower than the first, and the third 1.15 eV lower. The closest fit to one threefold level has a split-off energy of 969 meV. That doesn't count as a value, since levels so far apart may be unrelated, and fit by chance.", "Without the coupling, the conduction edge isn't a threefold level that lies clear of the other bands, so it gets no split-off energy.", "Spins at the valence edge: the band's two branches lie within 1 meV of each other. Near Γ they part by 2αk, with a linear coefficient α of 0.08 eV Å along [0 1 0] and next to nothing across it. The spins keep mostly to one axis, roughly along [1 0 3]. Their component along it makes up 100% of their squared length, with each direction of k weighted by its splitting squared. Rashba's pattern makes up 50% of the spins' squared length, with the same weights.", "Spins at the conduction edge: the band's two branches lie within 1 meV of each other. Near Γ they part by 2αk, with a linear coefficient α of 0.08 eV Å roughly across [2 0 3] and next to nothing along it. The spins circle round the point at right angles to k, in Rashba's pattern. Their component along any one axis makes up at most 54% of their squared length, with each direction of k weighted by its splitting squared. Rashba's pattern makes up 99% of the spins' squared length, with the same weights."]}, "run_times": {"this_property": ["r²SCAN single point, 2 runs (4 atoms): 6 s (90 k-points) and 15 s (384 k-points) on 4 vCPUs (Intel Xeon).", "r²SCAN single point with band energies, 2 runs (4 atoms, 90 k-points): 7 s (bands at 5 k-points) and 17 s (bands at 183 k-points) on 4 vCPUs (Intel Xeon).", "r²SCAN+SOC single point with band energies (4 atoms, 90 k-points, with a search for the band edges over many further k-points): 16 s on 16 vCPUs (Intel Xeon).", "Together these used 7.3 vCPU-minutes."]}}